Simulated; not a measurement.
{"defect": "a vacancy of O", "passivant": "N", "place": "0.4 Å into the amorphous GeO₂ from interface 1, Ge(001) under GeO₂", "stack": "GeO₂ on Ge(001)", "series": ["the passivants of one O vacancy (at O181, a vacancy of O) in a stack of GeO₂ on Ge(001), by the passivant"], "model": "The clean cell has 193 atoms and is 11.4 × 11.4 Å in the plane. It repeats 18 Å of Ge and 11 Å of amorphous GeO₂, with no vacuum. In the plane the Ge has r²SCAN's lattice constant (a = 5.677 Å). The film is one small, fully bonded network of about 3.6 g/cm³, which stands in for the glass. The channel's atoms with one, two and three bonds to O number 4, 4 and 0 at interface 1, and 1, 4 and 3 at interface 2. The cell is one of 48 networks that were annealed by switching bonds under a model of springs, with six H atoms on chosen sorts of site. The learned potential PET-MAD relaxed the lowest, and r²SCAN chose among eight for a low energy, a clean gap, a small field in the channel and a usual density. The cell was aged until 47 anneals and pushes with PET-MAD proposed nothing that r²SCAN put 0.01 eV lower. r²SCAN then relaxed its atoms and its period. A real interface has many local structures, and this is only one.", "method": "Plane-wave PAW DFT in our DFT code, with waves that fade out about a cutoff of 510 eV and end at 561, the one k-point (¼, ¼, ¼) and 0.01 eV of Gaussian smearing. The meta-GGA r²SCAN and the screened hybrid HSE06 each relaxed all the atoms, at a fixed lattice. The learned potential PET-MAD, which knows no charge, relaxed 48 starts of the bare defect and 48 with the passivant, and proposed their forms. Rough neutral single points, and then the relaxed states' orbitals, suggested which charges could be stable with the Fermi level between about -1.6 and 1.6 eV on HSE06's scale below. No charge past ±4 was tried, nor past ±2 in a cell that differs from the clean one only by an O atom or an added H. r²SCAN relaxed the likeliest forms, and any that were built by rule, with the charge +2, +1, 0, −1 or −2 when bare and +1, 0 or −1 with the passivant. In each charge that the bare defect or the passivated one held, it also relaxed any new form among the lowest two that another learned potential found from those forms and 32 or more distortions. For the bare and the passivated defect that search had two rounds, whose starts and forms are counted together, repeats included. The second had more and other distortions, and handed up to twice as many forms to r²SCAN. In the end each charge's Gaussian was moved across the layers from the defect's centre, by its fitted dipole over that charge and by 4 Å at most. The dipole was fitted again there, and that correction is the one used unless it gave a lower energy. The forms were then ranked again. HSE06 relaxed the lowest of them, and further starts. Each charge's lowest state was then solved again with a free spin and a search for lower electronic states. A charge counts only if it stays at the defect, and its periodic images are removed by this study's own solution of Komsa and Pasquarello's model for layered dielectrics. The single points are only of the charges that HSE06 holds. So small a cell can't show a shallow level. A layer's band edges are calculated apart, in the same functional on a k-mesh, and lined up by the potential at its inner atoms. They are the bulk material's, and lack a thin layer's confinement, though a monolayer's are those of the lone sheet. A crystal's have r²SCAN's shift from spin–orbit coupling, which nothing else has, and a glass's lie in the tails of its bands. No energy has vibrations or temperature.", "known_errors": "Against 10 measured activation energies of H₂'s reaction with dangling bonds and of the H's loss, with zero-point terms, HSE06 was 0.35 eV off on average (16% of their size). That missed our marks, but beat predicting no change between like cases. The others' mean misses were: HISS 0.36 eV (17%), r²SCAN 0.39 eV (18%). At the Si and Ge of a channel, its barriers counted from H₂ in the gas were on average 0.33 eV too low (21%), and its energies to free an H atom 0.48 eV too high (18%). Some of the measured barriers count from H₂ dissolved in the oxide, which could move that first error by 0.1 eV (6%) either way. Those are all in Si, SiGe, SiC or SiO₂, and no other material's, passivant's or step's energy was checked. r²SCAN's anharmonic X–H stretches were on average 2.6% from 12 measured ones, some of them on free surfaces. That failed our check, as it did no better between like cases than predicting no change. Against 10 measured levels of dangling bonds at Si and SiC under SiO₂, HSE06 was 0.58 eV off on average (28% of the gap). That failed our check, as it did no better between like cases than predicting no change. On Si its +1/0 levels were on average 0.31 eV too low (28%), and its 0/−1 levels 0.13 eV too high (12%). On SiC those of a C adatom over a second-layer C, which may not be the measured centre, were 2.01 eV too high (62%). Against 46 measured levels of main-group defects in bulk crystals, placed in the middle of such stacks' channels, HSE06 gave a value for 43, and was 0.13 eV off on average (7% of the gap). That missed our marks, but beat predicting no change between like cases. Against 24 measured levels of transition metals placed likewise, HSE06 was 0.18 eV off on average (13% of the gap). That passed our check. Against 9 measured levels in insulators, which are less surely assigned, HSE06 gave a value for 7, and was 0.54 eV off on average (8% of the insulator's calculated gap), mostly too low. That missed our marks, but beat predicting no change between like cases. Against 36 measured valence offsets at insulators, HSE06 was 0.73 eV off on average (36% of their size), mostly too low. That missed our marks, but beat predicting no change between like cases. HSE06's isotropic hyperfine couplings were a median of 22% from 9 measured ones. That missed our marks, but beat predicting no change between like cases. This stack's HSE06 barrier for holes from Ge into amorphous GeO₂, as a mean over its interfaces, is 0.64 eV (16%) under the median of 3 laboratories' measurements, which span 0.9 eV. A 4×4 k-mesh moved r²SCAN's formation energies of seven defects by up to 0.03 eV (about 1%) in a stack on Si that is 12 Å wide, and a Si vacancy's by 0.18 eV (about 5%) in one of 11 Å. The search for forms had one round unless the method says two, and it can miss a lower one, above all in a glass. After one round, a harder search put some charge over 0.1 eV lower in r²SCAN in 18 of 70 random defects, by 0.55 eV on average (19% of those formation energies) and up to 1.3. After two, a third round did so in 8 of 50 others, by 0.47 eV on average (23% of those formation energies) and up to 1.0. A state with fewer than two unpaired electrons had our DFT code's light search for lower electronic states, and its standard one lowered none of 180 such states. In 139 defects, VASP's r²SCAN levels on the same structures differed by 0.02 eV on average (0.8% of the first layer's HSE06 gap). In 73 cases drawn at random, a wider search from another seed found a passivated form over 0.1 eV lower in r²SCAN for 21, by up to 3.44 eV (74% of its binding energy). In 69 cases, VASP's r²SCAN binding energy on the same structures differed by 0.03 eV on average (0.5%).", "notes": ["At a level outside the gap of Ge, one of the two charges would in time give its carrier to those bands. It stays at the defect here, since this thin cell's gap is wider or its own atoms hold it.", "Bare: The defect may have further levels in its own layer's wider gap, since a charge whose orbital lies in the bands of Ge can't be kept on it here.", "With the passivant: The defect may have further levels in its own layer's wider gap, since a charge whose orbital lies in the bands of Ge can't be kept on it here.", "Bare: In a separate study of the same states, a cell of twice the area moved HSE06's level +2/+1 by -0.12 eV (19% of the gap). So the levels aren't converged to better than that."], "conventions": "Edges, levels and orbitals count from each functional's own valence edge of Ge, where that layer comes nearest to the bare defect. A built-in field makes that edge vary with depth, which moves any energy that changes the charge. A binding energy is what it takes to remove the passivant, and a reaction energy is negative where passivation gives energy off. An energy at an edge or at mid-gap has the Fermi level there in Ge, and each defect in its lowest held charge. Atoms keep their numbers in the clean stack, added ones follow those, and z runs across the layers. Each near atom is at its periodic image nearest the defect, so a bond may cross the cell's edge. An IAO charge is an atom's charge in our DFT code's intrinsic atomic orbitals.", "band_edges_eV": {"HSE06": {"Ge": {"valence": 0.0, "conduction": 0.67}, "amorphous GeO₂": {"valence": -3.54, "conduction": 1.65}}, "HISS": {"Ge": {"valence": 0.0, "conduction": 0.93}, "amorphous GeO₂": {"valence": -4.04, "conduction": 2.24}}, "TASK": {"Ge": {"valence": 0.0, "conduction": 0.73}, "amorphous GeO₂": {"valence": -3.12, "conduction": 2.11}}, "r²SCAN": {"Ge": {"valence": 0.0, "conduction": 0.26}, "amorphous GeO₂": {"valence": -2.87, "conduction": 1.07}}, "G₀W₀ from HSE06, in the bulk crystal, on HSE06's scale, with no like correction to the defect's levels": {"known_error": "G₀W₀'s edges aren't shown to be better than the hybrids'.", "Ge": {"valence": -0.51, "conduction": 0.27}}}, "binding_energy_eV": {"against a free N atom": {"with both in charge +1": {"HSE06": 4.59, "HISS": 4.3, "r²SCAN": 4.65}, "with both in charge 0": {"HSE06": 3.94, "HISS": 3.8, "r²SCAN": 4.16}, "with both in charge −1": {"HSE06": 5.0, "HISS": 5.08, "r²SCAN": 4.93}, "at the valence edge": {"HSE06": 4.06, "HISS": 3.98, "r²SCAN": 4.27}, "at mid-gap": {"HSE06": 4.3, "HISS": 4.12, "r²SCAN": 4.4}, "at the conduction edge": {"HSE06": 4.63, "HISS": 4.58, "r²SCAN": 4.53}}}, "reaction_energy_at_mid-gap_eV": {"exchanging atoms with N₂ molecules": {"HSE06": 0.6, "r²SCAN": 0.39}, "from NH₃, giving off 3/2 H₂": {"HSE06": 1.71, "HISS": 1.79, "r²SCAN": 1.38}}, "effect on the gap of Ge": {"bare, it is neutral across the gap; with the passivant, it has a deep level in the gap": ["HSE06", "HISS"], "bare, it is neutral across the gap; with the passivant, it has the charge −1 across the gap, as a fixed charge or an ionised acceptor": ["TASK", "r²SCAN"]}, "lowest_held_charges_as_the_Fermi_level_rises_through_that_gap": {"bare": {"HSE06": ["0"], "HISS": ["0"], "TASK": ["0"], "r²SCAN": ["0"]}, "passivated": {"HSE06": ["+1", "−1"], "HISS": ["+1", "−1"], "TASK": ["−1"], "r²SCAN": ["−1"]}}, "charge_transition_levels_eV": {"bare": {"+2/+1, which are never the lowest together in HSE06": {"HISS": -0.01}, "+2/0": {"HISS": -0.17, "TASK": -0.58, "r²SCAN": -0.52}, "+1/0, which are never the lowest together in HSE06": {"HSE06": -0.53, "TASK": -0.77, "r²SCAN": -0.72}, "0/−1, which are never the lowest together in HSE06": {"HSE06": 1.03, "HISS": 1.42, "TASK": 1.15, "r²SCAN": 0.66}, "0/−2": {"HSE06": 0.79, "HISS": 1.05, "TASK": 0.86, "r²SCAN": 0.5}, "−1/−2, which are never the lowest together in HSE06": {"r²SCAN": 0.35}}, "passivated": {"+1/0, which are never the lowest together in HSE06": {"HSE06": 0.13, "HISS": 0.18, "TASK": -0.5, "r²SCAN": -0.23}, "+1/−1": {"HSE06": 0.05, "HISS": 0.16, "TASK": -0.3, "r²SCAN": -0.17}, "0/−1, which are never the lowest together in HSE06": {"HSE06": -0.03, "HISS": 0.14, "TASK": -0.09}}}, "agreement_of_the_functionals": {"spread_of_the_binding_energy_at_mid-gap": "0.28 eV, or 7% of HSE06's binding energy", "all_give_the_reaction_with_the_elements_one_sign": true}, "bare_at_mid-gap_in_HSE06": [{"charge": "0", "net_spin_moment_mu_B": 0, "atoms": [{"atom": "Ge121", "bonds_angstrom": {"O183": 1.765, "O167": 1.781, "O185": 1.797, "Ge95": 2.679}, "bond_angles_degrees": [97.4, 105.0, 105.2, 106.1, 111.7, 128.5], "iao_charge": 1.25, "iao_charge_in_the_clean_stack": 1.65}, {"atom": "Ge95", "bonds_angstrom": {"O170": 1.795, "Ge84": 2.471, "Ge85": 2.506, "Ge121": 2.679}, "bond_angles_degrees": [100.5, 102.0, 107.3, 107.7, 108.0, 127.9], "iao_charge": 0.46, "iao_charge_in_the_clean_stack": 0.94}], "distances_across_the_defect_angstrom": {"Ge121–Ge95": 2.68}, "new_bonds_angstrom": {"Ge95–Ge121": 2.68}, "largest_move_of_a_host_atom_angstrom": {"within 5 Å": 0.48, "beyond": 0.27}, "included_correction_for_periodic_images_eV": 0.0}], "passivated_in_HSE06": [{"charge": "+1", "net_spin_moment_mu_B": 0, "atoms": [{"atom": "N194", "bonds_angstrom": {"Ge95": 1.833, "Ge121": 1.876, "Ge84": 1.989}, "bond_angles_degrees": [107.0, 117.4, 131.2], "iao_charge": -0.94}, {"atom": "Ge84", "bonds_angstrom": {"N194": 1.989, "Ge92": 2.494, "Ge79": 2.561, "Ge76": 2.68}, "bond_angles_degrees": [91.9, 101.8, 105.9, 112.4, 116.0, 129.7], "iao_charge": 0.33, "iao_charge_in_the_clean_stack": -0.1}, {"atom": "Ge95", "bonds_angstrom": {"O170": 1.747, "N194": 1.833, "O164": 2.001, "Ge85": 2.46}, "bond_angles_degrees": [96.8, 103.7, 103.8, 113.1, 117.6, 119.0], "iao_charge": 1.09, "iao_charge_in_the_clean_stack": 0.94}], "new_bonds_angstrom": {"Ge84–N194": 1.99, "Ge95–O164": 2.0, "Ge95–N194": 1.83, "Ge121–N194": 1.88}, "broken_bonds_angstrom": {"Ge84–Ge95": 3.07}, "largest_move_of_a_host_atom_angstrom": {"within 5 Å": 1.0, "beyond": 0.33}, "included_correction_for_periodic_images_eV": 0.09}, {"charge": "0", "net_spin_moment_mu_B": 1, "atoms": [{"atom": "N194", "bonds_angstrom": {"Ge95": 1.765, "Ge121": 1.801}, "bond_angles_degrees": [142.5], "iao_charge": -0.84}], "new_bonds_angstrom": {"Ge95–N194": 1.76, "Ge121–N194": 1.8}, "largest_move_of_a_host_atom_angstrom": {"within 5 Å": 0.15, "beyond": 0.08}, "hirshfeld_spins": {"N194": 0.46}, "hyperfine_couplings_MHz": [{"atom": "N194", "isotope": "N-14", "isotropic": 19.8, "principal_values": [-5.8, -4.6, 69.8]}, {"atom": "Ge84", "isotope": "Ge-73", "isotropic": -17.7, "principal_values": [-33.8, -9.9, -9.6]}, {"atom": "Ge95", "isotope": "Ge-73", "isotropic": 30.6, "principal_values": [28.5, 31.3, 32.0]}, {"atom": "Ge85", "isotope": "Ge-73", "isotropic": -7.1, "principal_values": [-16.8, -2.4, -2.1]}], "localised_orbitals": [{"eV": 0.19, "spin": "down", "filling": 0.0, "share_on_the_near_atoms": 0.71, "largest_shares": {"N194": 0.39, "Ge85": 0.06}}], "included_correction_for_periodic_images_eV": 0.0}, {"charge": "−1", "net_spin_moment_mu_B": 0, "atoms": [{"atom": "N194", "bonds_angstrom": {"Ge121": 1.749, "Ge95": 1.749}, "bond_angles_degrees": [147.0], "iao_charge": -1.05}], "new_bonds_angstrom": {"Ge95–N194": 1.75, "Ge121–N194": 1.75}, "largest_move_of_a_host_atom_angstrom": {"within 5 Å": 0.27, "beyond": 0.12}, "included_correction_for_periodic_images_eV": 0.07, "near_atoms_angstrom": {"N194": [-0.37, 0.23, 0.05], "Ge95": [-0.83, -1.05, -1.04], "Ge121": [-0.12, 0.73, 1.71], "O164": [0.35, -2.53, 1.56], "O185": [1.5, 0.97, 2.44], "O183": [-0.91, 2.33, 1.8], "O167": [-0.75, -0.35, 3.0], "O170": [-1.93, -2.4, -0.54], "O150": [2.01, 2.38, 0.18], "Ge84": [-2.19, -2.42], "Ge85": [0.75, -2.37, -2.42], "Ge119": [-0.92, -2.05, 2.7], "Ge97": [-1.72, 3.12, 0.45], "Ge122": [2.74, 1.87, 1.67], "Ge96": [2.7, 2.39, -1.45], "Ge92": [-3.44, 1.78, -0.72], "O144": [-2.56, -2.32, 2.22]}}], "higher_forms_with_the_passivant": {"charge +1": {"r²SCAN": [{"eV_higher": 0.77, "net_spin_moment_mu_B": 0, "new_bonds_angstrom": {"Ge84–N194": 1.81, "Ge95–O164": 2.2, "Ge95–N194": 1.75, "Ge121–O186": 1.88}, "broken_bonds_angstrom": {"Ge84–Ge95": 3.01}}, {"eV_higher": 2.46, "net_spin_moment_mu_B": 0, "new_bonds_angstrom": {"Ge95–N194": 1.93, "Ge121–O150": 1.92, "Ge121–N194": 1.81, "O167–N194": 1.49}, "broken_bonds_angstrom": {"Ge121–O167": 2.35}}]}, "charge 0": {"HSE06": [{"eV_higher": 0.1, "net_spin_moment_mu_B": 1, "new_bonds_angstrom": {"Ge89–O150": 1.75, "Ge95–N194": 1.76, "Ge96–Ge122": 2.43, "Ge121–N194": 1.78}, "broken_bonds_angstrom": {"Ge89–Ge96": 3.51, "Ge122–O150": 2.88}}], "r²SCAN": [{"eV_higher": 0.5, "net_spin_moment_mu_B": 1, "new_bonds_angstrom": {"Ge84–N194": 2.2, "Ge95–O164": 2.06, "Ge95–N194": 1.81, "Ge121–N194": 1.84}, "broken_bonds_angstrom": {"Ge84–Ge95": 2.91}}, {"eV_higher": 1.01, "net_spin_moment_mu_B": 1, "new_bonds_angstrom": {"Ge85–N194": 1.8, "Ge95–Ge121": 2.63, "Ge95–N194": 1.8}, "broken_bonds_angstrom": {"Ge85–Ge95": 3.18}}]}}, "run_times": ["r²SCAN relaxation in our DFT code, 28 runs (192 to 193 atoms): 118 to 578 s each on 16 vCPUs (AMD EPYC, AMD EPYC 9755, Intel Xeon, Intel Xeon 6975P-C).", "search of the defect's forms with the learned potential PET-MAD, 4 runs (192 to 193 atoms): 104 to 226 s each on 16 vCPUs (AMD EPYC, Intel Xeon).", "r²SCAN single point with a search for lower states in our DFT code, 6 runs (192 to 193 atoms): 145 to 288 s each on 16 vCPUs (AMD EPYC).", "r²SCAN rough single points on the proposed forms in our DFT code, 9 runs (192 to 193 atoms): 28 to 172 s each on 16 vCPUs (AMD EPYC, AMD EPYC 9755, Intel Xeon 6975P-C).", "r²SCAN relaxation in our DFT code (192 atoms): 19 s on one H200.", "relaxations with a learned potential, and not DFT, 16 runs (192 to 193 atoms): 5 to 16 s each on one shared H100.", "HSE06 relaxation in our DFT code, 4 runs (192 to 193 atoms): 317 to 1,155 s each on 32 vCPUs (AMD EPYC, Intel Xeon).", "HSE06 single point with a search for lower states in our DFT code, 3 runs (192 to 193 atoms): 44 to 54 s each on one H200.", "HSE06 relaxation in our DFT code, 4 runs (192 atoms): 21 to 45 s each on one H200.", "HSE06 relaxation in our DFT code, 6 runs (192 to 193 atoms): 22 to 62 s each on one H100.", "HSE06 single point with a search for lower states in our DFT code, 5 runs (192 to 193 atoms): 43 to 52 s each on one H100.", "HSE06 single point with a search for lower states in our DFT code (192 atoms): 828 s on 32 vCPUs (AMD EPYC).", "r²SCAN relaxation in our DFT code, 17 runs (193 atoms): 13 to 29 s each on one H100.", "r²SCAN single point with a search for lower states in our DFT code, 3 runs (193 atoms): 13 to 20 s each on one H100.", "HISS single point with a search for lower states in our DFT code, 5 runs (192 to 193 atoms): 60 to 80 s each on one H200.", "HISS single point with a search for lower states in our DFT code (192 atoms): 892 s on 32 vCPUs (AMD EPYC).", "TASK single point with a search for lower states in our DFT code, 6 runs (192 to 193 atoms): 150 to 351 s each on 16 vCPUs (AMD EPYC).", "HISS single point with a search for lower states in our DFT code, 3 runs (193 atoms): 58 to 122 s each on one H100.", "TASK single point with a search for lower states in our DFT code, 3 runs (193 atoms): 14 to 16 s each on one H100."]}